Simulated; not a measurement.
{"material": "amorphous Fe₈₁B₁₀C₉", "nominal_atomic_percent": {"B": 10.0, "C": 9.0, "Fe": 81.0}, "how_its_cells_were_made": "The learned potential PET-OMat-S 1.0 cooled 4 melts of about 100 atoms (starting temperature 2500 to 2600 K) at 67 to 72 K/ps, with its pressure corrected to DFT's, to 45% of their starting temperature, and then to 300 K in a few ps. VASP, in r²SCAN at one k-point, with collinear spin from a ferromagnetic start, then relaxed each glass's atoms and volume at 0 K. So fast a quench leaves more disorder than a real glass has, and the composition may really crystallise or unmix.", "cell": "Number 4 of 4. One cell's values scatter about the glass's.", "atoms_in_the_cell": {"B": 10, "C": 9, "Fe": 81}, "structure": {"method": "A learned potential's quench, relaxed in r²SCAN by VASP.", "cubic_cell_side_angstrom": 10.238, "positions_angstrom": {"B": [[4.86, 10.09, 2.07], [6.99, 8.55, 6.94], [2.09, 8.93, 4.58], [8.58, 8.16, 2.88], [7.2, 0.12, 4.44], [2.49, 6.64, 9.02], [4.15, 7.34, 2.59], [1.13, 8.95, 1.74], [5.31, 4.73, 10.05], [8.3, 2.01, 6.74]], "C": [[10.06, 7.9, 5.9], [6.04, 3.12, 4.85], [3.71, 3.19, 2.61], [7.67, 9.41, 8.16], [1.54, 1.19, 6.75], [3.58, 5.06, 5.24], [4.4, 0.19, 5.46], [0.55, 4.5, 5.78], [7.57, 4.81, 7.76]], "Fe": [[10.2, 1.58, 5.18], [9.14, 3.84, 6.51], [7.38, 6.25, 6.45], [3.88, 7.0, 4.7], [8.46, 3.47, 2.28], [0.17, 3.43, 9.99], [5.26, 8.85, 0.41], [1.85, 2.81, 3.5], [3.96, 9.24, 3.72], [4.59, 6.58, 9.24], [5.99, 1.25, 6.18], [8.91, 1.53, 0.19], [1.65, 7.22, 5.58], [3.37, 8.9, 6.33], [5.41, 0.91, 3.8], [0.85, 5.79, 9.92], [7.14, 5.52, 9.62], [9.89, 3.85, 4.17], [6.7, 9.19, 2.67], [5.58, 4.98, 7.91], [3.25, 6.18, 7.07], [9.24, 5.68, 8.32], [2.59, 0.8, 5.01], [3.98, 3.1, 4.62], [5.83, 9.06, 5.31], [9.09, 10.17, 3.79], [3.67, 1.25, 7.11], [3.75, 5.14, 2.97], [7.39, 1.2, 8.47], [3.1, 9.16, 1.33], [7.52, 9.64, 10.22], [1.68, 2.97, 6.05], [0.13, 8.09, 3.93], [9.69, 6.07, 5.64], [2.15, 7.52, 2.96], [5.82, 1.02, 0.66], [8.11, 8.23, 4.98], [3.47, 8.56, 8.78], [3.74, 3.77, 6.96], [5.24, 7.39, 6.87], [5.51, 9.92, 8.29], [10.18, 1.87, 2.4], [8.92, 7.99, 7.36], [6.72, 5.07, 1.99], [2.18, 2.49, 8.7], [9.66, 9.84, 8.87], [6.68, 7.67, 8.89], [9.21, 7.6, 9.71], [8.85, 6.06, 3.23], [0.61, 9.65, 6.06], [5.34, 6.65, 1.18], [6.89, 3.18, 0.38], [1.3, 8.33, 10.08], [8.96, 5.21, 0.73], [0.73, 4.89, 2.2], [5.81, 3.06, 2.9], [1.32, 0.03, 3.2], [7.52, 4.57, 4.45], [2.17, 3.28, 1.07], [7.59, 7.38, 1.26], [8.22, 0.04, 6.34], [3.43, 1.3, 2.29], [9.46, 9.54, 1.43], [3.24, 4.58, 9.28], [1.17, 0.72, 0.41], [6.74, 3.39, 6.66], [1.77, 10.16, 8.24], [1.25, 4.89, 7.61], [10.15, 1.75, 7.85], [3.62, 0.72, 9.85], [6.15, 6.89, 3.7], [5.18, 2.53, 8.72], [2.87, 6.3, 0.94], [1.86, 5.13, 4.54], [1.04, 7.63, 7.81], [0.01, 7.18, 1.63], [7.85, 2.13, 4.6], [5.42, 5.07, 5.35], [4.47, 3.2, 0.81], [8.32, 3.33, 8.72], [7.59, 1.17, 2.3]]}}, "density": {"method": "The volume that VASP's r²SCAN gave after the learned potential's quench.", "known_error": "Against 31 measured amorphous metals it was 3% high on average, and its root-mean-square error in a change was 9%.", "g_per_cm3": 7.34}}